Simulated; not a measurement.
{"formula": "RbPaGeO5", "space_group": "C2/c", "property": "refractive index and optical absorption", "method": {"name": "r²SCAN with spin–orbit coupling, by independent particles, with the shift that would give HSE06's gap without the coupling, and without excitons, local fields or phonons", "program": "dft", "known_error": "In our tests it missed 15 measured gaps of compounds of Tl, Pb or Bi by 0.4 eV on average, mostly too low, and eight refractive indices were 4% too high."}, "notes": ["Each transition is smeared by 0.1 eV, which limits how well an onset is placed.", "r²SCAN misplaces the f levels of Pa, so the transitions from or to them are unreliable.", "The remaining notes are on the crystal's structure and ground state.", "Few compounds of Pa have been made, so a missing competing phase is likelier than usual.", "Where empty 5f levels set the gap, that in r²SCAN can be far narrower than a hybrid functional's, and we haven't tested it against measurement.", "With spin–orbit coupling a gap in r²SCAN is usually too narrow, so it needn't be nearer the real one than the gap without."], "values": {"refractive_index_at_long_wavelengths": 1.79, "electronic_permittivity": 3.19, "refractive_index_at_589_nm": 1.81, "refractive_index_at_589_nm_by_polarisation": {"at 14° from a": 1.78, "along b": 1.81, "at 12° from c": 1.84}, "birefringence_at_long_wavelengths": 0.053, "birefringence_at_589_nm": 0.056, "abbe_number": 42, "onset_of_direct_absorption_at_1_per_μm_eV": 5.3, "onset_above_band_gap_eV": 0.4, "onset_of_direct_absorption_at_10_per_μm_eV": 5.96, "direct_absorption_at_589_nm_per_μm": 0, "efficiency_of_an_ideal_solar_cell_0.5_μm_thick_by_direct_absorption_percent": 0.0}, "structure": {"cell": {"a": 7.477, "b": 9.88, "c": 8.087, "beta": 115.4}, "sites": [["Rb", "4e", 0, 0.3344, 0.25], ["Pa", "4a", 0, 0, 0], ["Ge", "4e", 0, 0.6886, 0.25], ["O", "4e", 0, 0.0604, 0.25], ["O", "8f", 0.0805, 0.2062, 0.6181], ["O", "8f", 0.1945, 0.4189, 0.8908]], "relaxed_in": "r²SCAN", "starting_structure": "a calculated one from the Alexandria database"}, "ground_state": {"method": "r²SCAN", "program": "dft", "energy_above_hull_meV_per_atom": 17, "magnetic_order": "none"}, "notes_on_the_results": {"notes": ["Every transition is moved up by 1.62 eV, which without the coupling would make the least direct gap 5.22 eV, as in HSE06. The coupling narrows r²SCAN's least direct gap by 0.32 eV, to 3.28 eV, which the shift makes 4.91 eV. It narrows r²SCAN's band gap by 0.31 eV, and the same change turns the 5.22 eV in HSE06 into 4.90 eV.", "Direct absorption that is under 1 per μm, but can still matter in a thick piece, begins at the least direct gap of 4.91 eV.", "Some polarisation reaches 1 per μm at 5.17 eV, and at 5.35 eV all of them do, a spread of 0.19 eV. The first polarisation lies at 3° from c and the last along b, 90° apart.", "Up to 12 eV, the mean ε₂, smoothed by 0.1 eV, has a peak of 3.9 at 9.7 eV.", "Without the coupling, by the same functional and shift, absorption would reach 1 per μm at 5.58 eV, which is 0.36 eV above its band gap of 5.22 eV; the spread between polarisations would be 0.11 eV; the index at 589 nm would be 1.82; the Abbe number would be 42.0; a film's efficiency would be 0.0%."]}, "run_times": {"this_property": ["r²SCAN single point (16 atoms, 36 k-points): 12 s on 4 vCPUs (Intel Xeon).", "HSE06 single point with band energies (16 atoms, 3×3×3 k-mesh, bands at 8 k-points): 95 s on 16 vCPUs (Intel Xeon).", "r²SCAN+SOC single point with band energies (16 atoms, 36 k-points, with a search for the band edges over many further k-points): 23 s on 16 vCPUs (Intel Xeon).", "r²SCAN+SOC single point with independent-particle optics (16 atoms, 45 k-points, 1,215-point k-mesh for the optics, 158 empty bands): 16 min on 32 vCPUs (AMD EPYC).", "r²SCAN single point with independent-particle optics (16 atoms, 45 k-points, 1,215-point k-mesh for the optics, 145 bands): 75 s on 16 vCPUs (Intel Xeon).", "r²SCAN single point with independent-particle optics (16 atoms, 63 k-points, 145 bands, k·p interpolation between the k-points): 99 s on 4 vCPUs (Intel Xeon).", "Together these used 9.7 vCPU-hours."]}}